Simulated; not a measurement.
{"formula": "Tl9BiTe6", "space_group": "I4/m", "property": "electric field gradients and quadrupole couplings", "method": {"name": "r²SCAN+rVV10", "program": "dft", "known_error": "In our tests on 74 crystals, 83 quadrupole couplings of various elements lay typically 10% from the measured ones, and within 25% four times in five, though small ones can be far off."}, "notes": ["The gradients are for atoms at rest. Vzz is the tensor's principal value of largest size. A coupling is the size of eQVzz/h, for the isotope's tabulated quadrupole moment Q (Stone, IAEA, INDC(NDS)-0833, 2021, and for Bi arXiv:2503.19488). A site's number counts its element's sites in the structure's order. The gradients are calculated with harder PAW data than usual, which can change the gradients at elements other than Bi by about a tenth.", "Spin–orbit coupling is left out, which can move the gradients at and beside Tl, Bi and Te. In our tests it moved some heavy elements' by next to nothing, and Bi's in Bi₂Se₃ by over half.", "The remaining notes are on the crystal's structure and ground state.", "The ground state's two gaps alone don't show whether spin–orbit coupling has inverted the bands.", "Without spin–orbit coupling, the gap in r²SCAN+rVV10 of a compound of Pb, Bi or Po can be far wider than the real one, as it is in PbTe and Bi₂Te₃.", "With spin–orbit coupling a gap in r²SCAN+rVV10 is usually too narrow, unless the bands are inverted, so it needn't be nearer the real one than the gap without."], "structure": {"cell": {"a": 8.878, "c": 13.17}, "sites": [["Tl", "2a", 0, 0, 0], ["Tl", "16i", 0.1426, 0.3495, 0.1595], ["Bi", "2b", 0, 0, 0.5], ["Te", "4e", 0, 0, 0.2596], ["Te", "8h", 0.1742, 0.6526, 0]], "relaxed_in": "r²SCAN+rVV10", "starting_structure": "a calculated one from the Materials Project"}, "values": {"sites": {"Tl1": {"Vzz_1e21_V_per_m2": -3.0, "asymmetry": 0.0}, "Tl2": {"Vzz_1e21_V_per_m2": -13.7, "asymmetry": 0.41}, "Bi": {"Vzz_1e21_V_per_m2": -9.33, "asymmetry": 0.0, "Vzz_axis": "along c (towards a neighbouring Te)", "isotope": "209Bi", "quadrupole_coupling_size_MHz": 95.2, "highest_NQR_line_MHz": 15.9}, "Te1": {"Vzz_1e21_V_per_m2": 16.3, "asymmetry": 0.0}, "Te2": {"Vzz_1e21_V_per_m2": 13.2, "asymmetry": 0.32}}}, "ground_state": {"method": "r²SCAN+rVV10", "program": "dft", "energy_above_hull_meV_per_atom": 0, "magnetic_order": "none"}, "notes_on_the_results": {"notes": ["By Löwdin's projections, Bi's p orbital along the axis of Vzz holds 0.86 electrons, and the two across it 0.82 each on average. These counts move charge from anions to cations, so they compare only between sites with like neighbours, and to about 0.03 electron. In our tests an imbalance of under 0.2 electron followed the gradient poorly."]}, "run_times": {"this_property": ["r²SCAN+rVV10 single point with electric field gradients (16 atoms, 75 k-points, 800 eV cutoff): 37 s on 16 vCPUs (Intel Xeon).", "r²SCAN+rVV10 single point (16 atoms, 75 k-points): 15 s on 16 vCPUs (Intel Xeon).", "Together these used 14 vCPU-minutes."]}}